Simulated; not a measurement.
{"material": "amorphous Si₇₉C₂₁ at 2.390 g/cm³", "family": "covalent amorphous films", "design": {"base": "Si", "second": "C", "second_percent": 21, "third": null, "third_percent": 0, "fourth": null, "fourth_percent": 0, "packing": 99}, "nominal_atomic_percent": {"C": 21.0, "Si": 79.0}, "method": "One cell of this glass, which learned potentials quenched from the melt and DFT then relaxed. One cell's values scatter about the glass's. Springs hindered gas molecules from forming while it was hot, and where there is Si they also hinder any O from bonding to C or H. The density is an input. So fast a quench leaves far more dangling bonds than a real film has, and the composition may really crystallise or unmix. VASP then calculated the cells in r²SCAN+rVV10 at one k-point, without spin. A cell counts as relaxed if no force is over 0.15 eV/Å. A learned potential proposes how the ions follow a strain or a field, and directions in which it slides are pinned. That can leave one cell's modulus a fifth too high. The moduli are Voigt's averages, an upper bound. Neighbours are counted within 0.4 Å of the sum of their covalent radii but not across four-membered rings, and their means are over the atoms other than hydrogen. The mean bond length averages each kind of bond's median, and leaves out bonds to hydrogen. The formation energy is from the elements' crystals and molecules, whose runs had their own cutoff and k-meshes, with no correction. The electrons' responses are plain r²SCAN's. The spectrum is of independent electrons on a finer mesh, with the empty bands raised by HSE06's shift. The index is at 633 nm, from ε∞ in a finite field, with that spectrum's dispersion. A defect's absorption can pull a cell's index below √ε∞.", "check_against_measurements": {"summary": "Against measurements on deposited films, at their measured densities, this method's mean error, and its root-mean-square error in a change, were: Young's modulus 15% high and 31% (9 cases, and 4 with no value); index 31% high and 76% (10 cases, and 7 with no value); dielectric constant κ 4% low and 23% (13 cases, and 1 with no value). Over amorphous materials of all sorts, they were 1% high and 2% for 50 bond lengths, and 1% high and 13% for 53 coordination numbers. The index did no better than predicting no change. No formation energy or thermal conductivity was compared.", "properties": {"Young's modulus": {"bar": "missed, with an error in a change of 31%, against a bar of 22% and 143% for predicting no change", "least_change_taken_as_resolved": "37%"}, "dielectric constant κ": {"bar": "missed, with an error in a change of 23%, against a bar of 15% and 40% for predicting no change", "least_change_taken_as_resolved": "27%"}, "mean bond length": {"bar": "missed, with an error in a change of 2.7% among films, against a bar of 2% and 22% for predicting no change", "least_change_taken_as_resolved": "4%"}, "mean coordination number": {"bar": "missed, with an error in a change of 13% (15% among films), against a bar of 10% and 69% for predicting no change", "least_change_taken_as_resolved": "17%"}}, "failed": {"refractive index": "an error in a change of 76%, against a bar of 3.5% and 18% for predicting no change"}}, "doubts": ["Its gap in r²SCAN is under 0.25 eV on the spectrum's finer mesh, and defect levels often inflate such a cell's ε∞, which here is 12.8."], "atoms_in_the_cell": {"C": 21, "Si": 79}, "density_g_per_cm3": 2.39, "youngs_modulus_gpa": 146.659, "mean_coordination": 3.94, "mean_bond_length_angstrom": 2.185, "formation_energy_ev_per_atom": 0.226, "pressure_gpa": -3.118, "bulk_modulus_gpa": 81.919, "shear_modulus_gpa": 61.026, "electronic_dielectric_constant": 12.788, "hse06_gap_between_levels_at_gamma_ev": 0.623, "failures": [], "structure_from_the_learned_potential": {"cubic_cell_side_angstrom": 11.974, "positions_angstrom": {"C": [[3.285, 0.034, 9.95], [4.699, 2.729, 10.782], [1.078, 9.806, 8.645], [1.793, 0.558, 7.462], [2.473, 3.03, 3.278], [11.317, 2.863, 11.287], [4.86, 2.871, 1.872], [3.468, 0.95, 5.142], [11.182, 1.937, 8.109], [5.053, 3.735, 5.196], [2.065, 9.934, 5.625], [3.962, 5.697, 2.933], [1.901, 2.784, 9.523], [4.314, 10.884, 7.331], [2.733, 6.741, 0.101], [2.246, 1.593, 0.398], [4.482, 1.96, 7.857], [2.186, 3.483, 6.374], [0.453, 0.263, 10.329], [11.365, 10.77, 6.817], [0.229, 1.505, 5.055]], "Si": [[2.904, 5.42, 1.306], [4.95, 9.367, 0.073], [0.069, 0.699, 6.853], [9.539, 1.153, 8.62], [10.184, 11.033, 5.382], [7.856, 6.279, 11.034], [11.798, 0.042, 3.932], [9.892, 6.762, 6.988], [4.923, 1.955, 5.964], [1.228, 10.098, 3.919], [6.487, 1.993, 1.562], [9.63, 2.16, 0.003], [1.209, 4.049, 2.25], [4.774, 9.158, 7.206], [7.045, 8.685, 7.35], [3.613, 4.73, 6.081], [6.642, 11.713, 9.777], [8.553, 2.695, 4.246], [8.544, 9.693, 0.689], [4.064, 7.633, 8.97], [6.276, 1.682, 11.157], [1.659, 11.568, 9.051], [3.053, 1.806, 10.706], [2.005, 2.241, 4.909], [4.639, 0.115, 8.623], [8.069, 10.657, 8.181], [2.124, 8.778, 9.744], [11.077, 6.793, 11.067], [8.32, 7.773, 5.568], [11.061, 4.545, 10.4], [8.207, 2.471, 10.121], [7.48, 6.164, 3.994], [2.557, 2.258, 7.804], [7.034, 1.112, 5.173], [11.31, 4.802, 3.471], [1.43, 6.855, 10.87], [3.842, 5.365, 8.366], [0.183, 2.023, 9.772], [10.8, 3.527, 7.14], [8.594, 0.238, 6.609], [8.774, 4.629, 9.622], [11.08, 9.987, 8.6], [4.245, 3.868, 3.402], [0.52, 6.695, 4.191], [2.938, 6.422, 4.437], [6.938, 9.743, 10.95], [5.607, 6.563, 2.514], [4.065, 0.144, 3.503], [0.199, 6.999, 6.452], [5.94, 5.811, 0.262], [1.513, 4.691, 9.397], [3.576, 9.856, 3.289], [0.866, 4.733, 7.138], [2.943, 11.509, 6.329], [7.741, 8.068, 9.515], [10.856, 2.917, 4.913], [11.5, 8.588, 3.172], [3.267, 1.797, 2.002], [4.326, 7.253, 11.34], [0.793, 9.443, 6.841], [3.47, 8.674, 5.282], [10.663, 11.599, 10.159], [11.62, 0.328, 1.61], [4.969, 3.381, 9.027], [0.528, 2.428, 0.746], [3.109, 10.53, 11.163], [8.52, 3.212, 1.9], [1.352, 11.908, 0.061], [10.066, 7.893, 9.084], [5.422, 8.89, 2.275], [9.781, 11.684, 0.328], [9.328, 9.281, 4.145], [9.21, 5.511, 2.415], [6.448, 0.167, 3.128], [7.034, 4.271, 5.307], [7.477, 10.022, 2.734], [8.75, 4.702, 7.275], [4.601, 3.912, 0.326], [9.388, 7.263, 0.648]]}}, "structure_relaxed_by_dft": {"cubic_cell_side_angstrom": 11.974, "positions_angstrom": {"C": [[3.264, 0.022, 9.969], [4.654, 2.753, 10.786], [1.078, 9.801, 8.693], [1.88, 0.469, 7.444], [2.485, 3.001, 3.283], [11.349, 2.886, 11.274], [4.88, 2.868, 1.869], [3.54, 0.934, 5.13], [11.163, 1.837, 8.08], [5.078, 3.746, 5.219], [2.155, 9.905, 5.691], [3.964, 5.687, 2.941], [1.877, 2.677, 9.477], [4.668, 10.893, 7.298], [2.661, 6.774, 0.199], [2.246, 1.565, 0.41], [4.519, 1.938, 7.869], [2.186, 3.434, 6.37], [0.415, 0.219, 10.343], [11.376, 10.706, 6.834], [0.261, 1.459, 5.055]], "Si": [[2.877, 5.376, 1.331], [4.974, 9.38, 0.066], [0.125, 0.621, 6.843], [9.475, 1.058, 8.605], [10.175, 10.948, 5.392], [7.822, 6.302, 10.954], [11.837, 11.947, 3.949], [9.925, 6.769, 6.97], [4.977, 1.961, 5.953], [1.317, 10.057, 3.939], [6.526, 2.026, 1.54], [9.616, 2.211, 11.926], [1.195, 4.017, 2.269], [4.718, 8.952, 7.311], [6.993, 8.551, 7.303], [3.587, 4.709, 6.089], [6.685, 11.777, 9.778], [8.613, 2.752, 4.176], [8.497, 9.75, 0.677], [3.874, 7.602, 9.078], [6.317, 1.77, 11.087], [1.653, 11.561, 9.075], [3.025, 1.788, 10.713], [2.031, 2.203, 4.905], [4.634, 0.145, 8.734], [6.692, 10.902, 7.47], [2.062, 8.837, 9.9], [11.017, 6.906, 11.158], [8.371, 7.791, 5.52], [11.267, 4.647, 10.485], [8.242, 2.55, 10.038], [7.474, 6.187, 3.993], [2.582, 2.194, 7.78], [7.114, 1.197, 5.096], [11.327, 4.832, 3.492], [1.202, 7.59, 11.608], [3.713, 5.36, 8.408], [0.155, 1.955, 9.759], [10.79, 3.458, 7.136], [8.49, 0.134, 6.589], [8.95, 4.694, 9.613], [11.141, 9.953, 8.623], [4.256, 3.863, 3.409], [0.561, 6.728, 4.18], [2.943, 6.395, 4.445], [6.939, 9.793, 10.905], [5.615, 6.559, 2.486], [4.14, 0.13, 3.482], [0.234, 6.979, 6.446], [5.928, 5.802, 0.228], [1.542, 4.526, 9.335], [3.693, 9.827, 3.374], [0.835, 4.674, 7.117], [3.093, 11.489, 6.302], [7.742, 8.13, 9.483], [10.907, 2.9, 4.896], [11.693, 8.57, 2.916], [3.284, 1.78, 2.001], [4.287, 7.267, 11.394], [0.852, 9.413, 6.873], [3.504, 8.6, 5.327], [10.608, 11.546, 10.172], [11.624, 0.301, 1.631], [4.929, 3.386, 9.047], [0.531, 2.399, 0.763], [3.131, 10.545, 11.195], [8.538, 3.294, 1.832], [1.343, 11.868, 0.079], [10.059, 7.913, 9.07], [5.476, 8.897, 2.268], [9.765, 11.739, 0.344], [9.456, 9.219, 4.063], [9.209, 5.569, 2.41], [6.499, 0.173, 3.086], [7.064, 4.299, 5.298], [7.521, 10.021, 2.767], [8.792, 4.709, 7.27], [4.558, 3.934, 0.339], [9.261, 7.311, 0.632]]}}, "run_times": ["melt and quenches on learned NEPs in LAMMPS, and an anneal on PET-MAD-S 1.6, 6 runs (100 atoms): 3,380 to 8,695 s each on 4 vCPUs (AMD EPYC).", "r²SCAN+rVV10 relaxation in VASP, 6 runs (100 atoms): 444 to 670 s each on 16 vCPUs (AMD EPYC, Intel Xeon).", "r²SCAN response to a field in VASP, with no result, 3 runs: 85 to 135 s each on 16 vCPUs (AMD EPYC).", "r²SCAN+rVV10 elastic constants in VASP, 6 runs (100 atoms): 587 to 1,336 s each on 16 vCPUs (AMD EPYC, Intel Xeon).", "HSE06 levels in VASP, 4 runs (100 atoms): 150 to 177 s each on 16 vCPUs (AMD EPYC).", "r²SCAN optical spectrum in VASP, 4 runs (100 atoms): 407 to 1,300 s each on 16 vCPUs (AMD EPYC).", "r²SCAN response to a field in VASP (100 atoms): 2,053 s on 16 vCPUs (Intel Xeon).", "r²SCAN+rVV10 force constants in VASP (100 atoms): 969 s on 16 vCPUs (Intel Xeon)."]}